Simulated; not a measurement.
{"formula": "Rb2YbCdAs2", "space_group": "P-4m2", "property": "refractive index and optical absorption", "method": {"name": "r²SCAN with spin–orbit coupling, by independent particles, with the shift that would give HSE06's gap without the coupling, and without excitons, local fields or phonons", "program": "dft"}, "notes": ["Optical spectrum by independent particles, in the DFT code with r²SCAN and spin–orbit coupling, on the structure that r²SCAN+rVV10 relaxed, without excitons, local fields or phonons. Each transition is smeared by 0.1 eV, which limits how well an onset is placed.", "The remaining notes are on the crystal's structure and ground state.", "r²SCAN binds trivalent Yb too weakly, by about 0.6 eV for each Yb atom beyond its usual error, and divalent YbCl₂ by 0.4, in our tests against measurement.", "r²SCAN puts ytterbium's filled 4f states too high, so the real gap may be much wider than r²SCAN's.", "With spin–orbit coupling a gap in r²SCAN+rVV10 is usually too narrow, so it needn't be nearer the real one than the gap without."], "caution": "Some of these results are doubtful; see the notes after them.", "structure": {"cell": {"a": 4.741, "c": 8.159}, "sites": [["Rb", "2g", 0, 0.5, 0.3614], ["Yb", "1a", 0, 0, 0], ["Cd", "1b", 0.5, 0.5, 0], ["As", "2g", 0, 0.5, 0.8064]], "relaxed_in": "r²SCAN+rVV10", "starting_structure": "a calculated one from the Open Quantum Materials Database"}, "values": {"refractive_index_at_589_nm": null, "onset_of_direct_absorption_at_1_per_μm_eV": null}, "ground_state": {"method": "r²SCAN+rVV10", "program": "dft", "energy_above_hull_meV_per_atom": 0, "magnetic_order": "none"}, "notes_on_the_results": {"notes": ["Since the unshifted direct gap with the coupling is so narrow, none of the figures in these notes is given as a value.", "Every transition is moved up by 0.80 eV, which without the coupling would make the least direct gap 1.00 eV, as in HSE06. The coupling narrows r²SCAN's least direct gap by 0.11 eV, to 0.09 eV, which the shift makes 0.90 eV. It narrows r²SCAN's band gap by 0.10 eV, and the same change turns the 0.99 eV in HSE06 into 0.88 eV.", "Averaged over polarisations, absorption reaches 1 per μm (10⁴ cm⁻¹) at 0.90 eV, which is 0.01 eV above the band gap of 0.88 eV, and 10 per μm at 1.25 eV. At 589 nm (2.10 eV) it is 11 per μm.", "The polarisations' onsets lie close together: their spread, from where one reaches 1 per μm to where all do, is 0.01 eV.", "Up to 8 eV, the mean ε₂, smoothed by 0.1 eV, has peaks of 10 at 1.4 eV and 11 at 4.9 eV.", "With the ions held, the mean permittivity is 9.09 in the static limit, for a long-wave index of 3.01 and a birefringence of 0.301. At 589 nm the mean refractive index is 2.44 (2.37 across c and 2.60 along c), with a birefringence of 0.227. That photon's energy lies above the direct gap, so the index there is the real part of a complex one, and can change fast with the wavelength. The mean index rises by 0.3636 from 656 to 486 nm, for an Abbe number of 4.0, which doesn't count, since the crystal absorbs at or near those wavelengths.", "Sunlight (AM1.5G) offers 52.1 mA/cm² above the band gap of 0.88 eV, of which a film 500 nm thick on a mirror, with no reflection at its front, absorbs 50.9. With only the radiative loss of a perfect absorber with that gap, the film's efficiency would be 28.0%.", "Without the coupling, by the same functional and shift, absorption would reach 1 per μm at 1.09 eV, which is 0.10 eV above its band gap of 0.99 eV; the spread between polarisations would be 0.27 eV; at 589 nm the absorption would be 14 per μm and the index 2.50; the film's efficiency would be 27.6%.", "The shift exceeds the unshifted direct gap with the coupling, so the strength of the absorption near the edge is uncertain. With the coupling the unshifted direct gap is under 0.15 eV. In this sum one k-point at so narrow a gap stands for its whole cell of the mesh, or is missed, so the absorption near the edge and the permittivity can be out several times over. r²SCAN misplaces the f levels of Yb, so the transitions from or to them are unreliable.", "The remaining notes are on the crystal's structure and ground state.", "Spin–orbit coupling takes the ground state's density of states at the Fermi level from 0.00 to 1.48 per eV per atom."], "on_the_method": {"known_error": "Our tests don't cover a spectrum that fails its checks."}}, "run_times": {"this_property": ["r²SCAN single point, 2 runs (6 atoms): 10 s (75 k-points) and 16 s (192 k-points) on 4 vCPUs (Intel Xeon).", "r²SCAN single point with band energies, 2 runs (6 atoms, 128 k-points): 16 s (bands at 14 k-points) and 30 s (bands at 88 k-points) on 4 vCPUs (Intel Xeon).", "HSE06 single point with band energies (6 atoms, 108 k-points, bands at 3 k-points): 2.3 min on 16 vCPUs (Intel Xeon).", "r²SCAN+SOC single point with band energies (6 atoms, 96 k-points, with a search for the band edges over many further k-points): 12 s on 16 vCPUs (Intel Xeon).", "r²SCAN+SOC ground state and band symmetries (6 atoms, 144 k-points): 37 s on 16 vCPUs (AMD EPYC).", "r²SCAN+SOC single point with independent-particle optics (6 atoms, 144 k-points, 9,216-point k-mesh for the optics, 76 empty bands): 90 min on 16 vCPUs (Intel Xeon).", "r²SCAN single point with independent-particle optics (6 atoms, 144 k-points, 9,216-point k-mesh for the optics, 84 bands): 88 s on 16 vCPUs (Intel Xeon).", "r²SCAN single point with independent-particle optics (6 atoms, 192 k-points, 48-point k-mesh for the optics, 84 bands, k·p interpolation between the k-points): 74 s on 4 vCPUs (Intel Xeon).", "Together these used 25 vCPU-hours."]}}